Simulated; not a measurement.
{"material": "amorphous SiO₂/largely crystalline HfO₂ with an oxide layer of 75% V and 25% Ge", "family": "dipole layers between amorphous silica and largely crystalline hafnia", "design": {"dopant": "Ge", "codopant": "V", "share": 75}, "added_cations_1e14_per_cm2": {"Ge": 1.81, "V": 5.44}, "method": "Learned potentials made this structure. NEP89 quenched the two films, and PET-MAD relaxed them, and then, with every mass set to 25 u, melted the middle of the stack at 5000 K, held it at 3200 K for 4.5 ps, cooled it to 1400 K in 9 ps and then to 100 K, and relaxed it. r²SCAN at 500 eV (PAW, Γ point, dipole correction) then relaxed it for up to 12 steps, towards 0.12 eV/Å. Atoms tagged 0 stayed where the potentials put them, and those tagged 2 moved as one body. The undoped stacks' and crystalline oxides' values were calculated beforehand in the DFT code, with the same PAW files. A threshold shift is the vacuum step of a blank, which is the same stack with a layer of HfO₂, less this stack's.", "check_against_measurements": "This method missed its check: for six elements, differences between mean shifts were 0.32 V off, where 0.25 was allowed and predicting no change gives 0.44. That supports a large change's direction, and not its size. The other quantities are unchecked. No measured shift was compared for Ge. No measured shift was compared for V.", "limits": "There is no silicon channel, gate metal or fixed charge, and the layer was put at the interface by hand. The potentials have no explicit long-range electrostatics. PET-MAD's energies favour large dipoles more than r²SCAN's do, so it probably exaggerates differences between layers. The slab's free faces can set its gap. The melt's height is fixed by an assumed volume for each oxide, which the added thickness mostly repeats.", "note": "This is one small glass. Its step scatters from glass to glass by 0.6 to 1.2 V, depending on the layer, so only the mean of many is a prediction. A state's shares are as the DFT code divides it among the atoms, and another division would give other shares.", "zero_of_the_shifts": "The blank only adds HfO₂ to HfO₂, which should shift nothing, yet its vacuum step lies 0.26 ± 0.05 V from that of the stack with no layer, for an unknown cause. So the zero of these shifts is unsure by about that much, and those from the blank were mostly more negative than the measured ones.", "threshold_shift_of_all_cells_V": {"mean": -0.283, "standard_error": 0.065, "cells": 126, "mean_from_the_stack_with_no_layer": -0.012}, "left_out_of_the_mean_because": "the gap was under 0.2 eV", "r2SCAN": {"vacuum_step_hafnia_less_silica_eV": -0.456, "slab_gap_eV": 0.185, "highest_filled_state_shares": {"Si": 0.0, "O": 0.19, "Hf": 0.01, "V": 0.79, "Ge": 0.0}, "lowest_empty_state_shares": {"Si": 0.0, "O": 0.23, "Hf": 0.02, "V": 0.74, "Ge": 0.01}, "threshold_shift_V": -1.052, "largest_force_left_eV_per_angstrom": 0.173, "dopants": {"Ge": {"effective_coordination_number": 3.97, "oxygen_bond_angstrom": 1.748, "share_of_its_oxygens_on_Si": 0.0, "share_of_its_oxygens_on_Hf": 0.43}, "V": {"effective_coordination_number": 4.02, "oxygen_bond_angstrom": 1.753, "share_of_its_oxygens_on_Si": 0.14, "share_of_its_oxygens_on_Hf": 0.43}}, "Si_O_Si_bridges": 45, "oxygens_on_one_Si": 6, "O_O_bonds": 1}, "structure_from_the_learned_potentials": {"cell_angstrom": [10.5, 10.5, 30.0], "elements": "Si O O O O O O Si O Si O O Si O Si Si O O O O O O O Si O Si Si Si O Si O O Si O Si O O O Si Si O O O O O O Si Si O O O O O O Si Si O O O O O Si Si O O O O Si O Si O Si O Hf Hf O Hf Hf Hf O O Hf Hf O O Hf Hf O Hf O O O O O O O Hf O Hf Hf O O O Hf O O O O O O Hf O O Hf O O O Hf O O O Hf O O O Hf O Hf O O O O O O O Hf Hf O Hf Hf O O O O O O O V O O O V O Ge O O O O V O O V O O V O Ge O O O V", "tags": "000101010101000101100110101010011100000101101001111000110010110010111110122221212221221211212122211112212211221111111222222112211121212112212111111111111111111111111111111", "positions_angstrom": [[4.192, 7.309, 6.342], [10.113, 2.678, 7.018], [5.676, 0.878, 5.22], [4.593, 4.486, 12.109], [7.445, 2.252, 6.725], [4.082, 7.136, 12.178], [2.158, 2.069, 6.496], [5.335, 8.151, 11.838], [2.629, 6.923, 6.114], [10.394, 3.073, 11.336], [1.363, 6.406, 8.442], [2.472, 5.435, 10.773], [7.486, 5.762, 8.676], [6.693, 7.176, 8.563], [5.198, 10.013, 6.039], [8.215, 0.307, 9.833], [8.448, 8.192, 6.475], [7.662, 5.571, 10.282], [9.099, 7.575, 11.735], [10.499, 6.681, 6.074], [5.989, 3.708, 5.352], [3.543, 2.728, 10.546], [1.048, 7.556, 10.923], [3.377, 1.341, 7.292], [9.22, 10.435, 11.073], [1.363, 6.176, 6.814], [8.979, 0.828, 12.408], [5.959, 2.256, 6.102], [5.401, 9.626, 12.518], [1.162, 3.162, 7.178], [6.44, 9.789, 7.06], [8.448, 5.282, 12.74], [1.247, 6.195, 10.03], [9.038, 2.33, 11.804], [8.837, 1.728, 7.322], [5.156, 6.067, 5.982], [8.263, 9.516, 8.878], [6.666, 4.734, 7.722], [5.213, 7.354, 9.18], [9.868, 4.952, 13.454], [4.788, 8.552, 5.435], [5.276, 1.82, 12.282], [4.82, 5.971, 9.927], [4.737, 2.256, 7.202], [6.745, 0.514, 10.532], [1.644, 3.34, 8.733], [6.424, 5.077, 6.128], [6.184, 0.501, 12.068], [7.506, 0.572, 13.029], [6.134, 0.096, 16.069], [9.888, 3.133, 17.126], [8.926, 6.031, 7.992], [8.643, 1.626, 8.93], [3.774, 10.405, 6.708], [4.134, 2.926, 12.017], [7.962, 6.397, 11.655], [4.245, 7.67, 7.939], [7.83, 5.786, 5.627], [5.187, 8.534, 10.266], [1.404, 4.589, 6.491], [0.302, 6.345, 13.373], [0.124, 7.626, 12.255], [8.938, 6.659, 6.482], [8.978, 0.225, 6.71], [10.044, 4.108, 10.085], [2.813, 1.052, 8.789], [0.307, 3.892, 12.667], [2.242, 2.238, 9.751], [1.031, 2.012, 10.833], [3.977, 5.75, 11.293], [6.638, 7.221, 12.11], [8.029, 9.513, 7.268], [7.704, 8.744, 17.29], [9.538, 1.546, 24.354], [4.29, 9.38, 23.253], [0.791, 7.941, 24.777], [6.039, 1.545, 24.354], [0.8, 3.463, 18.94], [9.538, 6.796, 24.353], [4.538, 9.491, 21.095], [2.54, 8.263, 22.96], [7.788, 9.383, 23.256], [2.54, 6.793, 24.35], [4.801, 1.753, 20.382], [0.786, 5.5, 24.719], [0.789, 4.129, 23.251], [9.53, 5.888, 20.616], [7.784, 5.502, 24.726], [0.73, 8.621, 19.506], [9.615, 7.238, 18.978], [7.79, 2.695, 24.78], [9.553, 9.791, 19.07], [6.039, 3.015, 22.965], [6.053, 9.617, 18.952], [7.79, 7.944, 24.78], [4.288, 7.941, 24.779], [7.788, 4.132, 23.254], [4.255, 6.895, 20.45], [7.955, 8.424, 19.277], [6.014, 0.327, 20.719], [7.834, 9.593, 21.027], [2.539, 3.013, 22.959], [4.287, 2.692, 24.778], [4.091, 8.631, 19.329], [7.784, 0.253, 24.728], [9.527, 0.294, 22.769], [9.217, 4.677, 18.981], [2.292, 2.274, 18.88], [0.792, 2.691, 24.778], [2.535, 0.289, 22.768], [2.571, 5.772, 20.71], [6.156, 6.935, 18.655], [4.226, 4.409, 21.083], [4.137, 3.086, 19.188], [0.8, 4.434, 20.823], [7.848, 4.447, 21.163], [9.601, 0.564, 16.14], [0.79, 9.379, 23.252], [9.538, 8.267, 22.965], [6.034, 0.292, 22.768], [0.786, 0.25, 24.721], [4.289, 4.13, 23.251], [2.536, 5.538, 22.767], [4.959, 2.414, 17.524], [2.774, 4.736, 18.948], [6.039, 6.793, 24.353], [6.033, 5.542, 22.767], [6.008, 5.665, 20.624], [0.511, 9.689, 21.143], [2.412, 9.554, 19.184], [4.29, 0.25, 24.724], [6.006, 7.502, 15.96], [6.04, 8.266, 22.965], [2.665, 3.822, 15.668], [9.527, 5.542, 22.768], [7.899, 3.132, 19.568], [9.456, 0.493, 20.706], [9.539, 3.017, 22.965], [2.539, 1.544, 24.351], [9.443, 5.212, 16.832], [4.289, 5.499, 24.723], [2.429, 7.176, 18.445], [7.658, 1.63, 20.847], [0.908, 6.997, 20.762], [9.927, 2.219, 19.788], [0.959, 9.203, 15.776], [4.396, 8.86, 17.303], [5.967, 6.228, 17.073], [4.58, 1.967, 14.963], [2.914, 2.761, 13.097], [10.126, 0.625, 13.52], [0.753, 7.57, 15.024], [9.925, 7.04, 15.884], [8.674, 1.954, 16.701], [0.6, 8.67, 13.402], [6.113, 4.178, 19.258], [1.666, 1.268, 15.246], [2.068, 6.748, 15.718], [2.94, 2.493, 14.827], [7.706, 6.908, 20.68], [7.389, 2.469, 15.578], [6.055, 9.153, 16.965], [9.638, 4.564, 14.97], [0.902, 5.13, 17.477], [2.552, 5.892, 17.359], [4.343, 5.573, 17.006], [5.851, 1.85, 16.193], [7.38, 5.283, 16.799], [10.333, 5.465, 10.508], [7.657, 1.716, 18.083], [0.369, 0.172, 15.047]]}, "structure_after_r2SCAN": {"cell_angstrom": [10.5, 10.5, 30.0], "elements": "Si O O O O O O Si O Si O O Si O Si Si O O O O O O O Si O Si Si Si O Si O O Si O Si O O O Si Si O O O O O O Si Si O O O O O O Si Si O O O O O Si Si O O O O Si O Si O Si O Hf Hf O Hf Hf Hf O O Hf Hf O O Hf Hf O Hf O O O O O O O Hf O Hf Hf O O O Hf O O O O O O Hf O O Hf O O O Hf O O O Hf O O O Hf O Hf O O O O O O O Hf Hf O Hf Hf O O O O O O O V O O O V O Ge O O O O V O O V O O V O Ge O O O V", "tags": "000101010101000101100110101010011100000101101001111000110010110010111110122221212221221211212122211112212211221111111222222112211121212112212111111111111111111111111111111", "positions_angstrom": [[4.192, 7.309, 6.342], [10.113, 2.678, 7.018], [5.676, 0.878, 5.22], [4.622, 4.491, 12.088], [7.445, 2.252, 6.725], [4.096, 7.143, 12.172], [2.158, 2.069, 6.496], [5.344, 8.163, 11.832], [2.629, 6.923, 6.114], [10.415, 3.096, 11.375], [1.363, 6.406, 8.442], [2.48, 5.436, 10.777], [7.486, 5.762, 8.676], [6.693, 7.176, 8.563], [5.198, 10.013, 6.039], [8.222, 0.308, 9.847], [8.448, 8.192, 6.475], [7.662, 5.559, 10.274], [9.106, 7.58, 11.668], [10.499, 6.681, 6.074], [5.989, 3.708, 5.352], [3.573, 2.74, 10.509], [1.06, 7.571, 10.883], [3.377, 1.341, 7.292], [9.225, 10.459, 11.091], [1.363, 6.176, 6.814], [8.994, 0.865, 12.428], [5.959, 2.256, 6.102], [5.428, 9.634, 12.51], [1.162, 3.162, 7.178], [6.44, 9.789, 7.06], [8.457, 5.312, 12.738], [1.258, 6.2, 10.034], [9.046, 2.352, 11.786], [8.837, 1.728, 7.322], [5.156, 6.067, 5.982], [8.263, 9.516, 8.878], [6.666, 4.734, 7.722], [5.213, 7.354, 9.18], [9.878, 5.032, 13.484], [4.788, 8.552, 5.435], [5.253, 1.817, 12.281], [4.813, 5.975, 9.916], [4.737, 2.256, 7.202], [6.754, 0.521, 10.54], [1.644, 3.34, 8.733], [6.424, 5.077, 6.128], [6.194, 0.522, 12.08], [7.514, 0.618, 13.035], [5.992, 0.449, 16.205], [9.797, 3.428, 17.228], [8.926, 6.031, 7.992], [8.643, 1.626, 8.93], [3.774, 10.405, 6.708], [4.129, 2.94, 12.003], [7.973, 6.404, 11.642], [4.245, 7.67, 7.939], [7.83, 5.786, 5.627], [5.179, 8.539, 10.255], [1.404, 4.589, 6.491], [0.31, 6.4, 13.344], [0.128, 7.646, 12.217], [8.938, 6.659, 6.482], [8.978, 0.225, 6.71], [10.079, 4.112, 10.099], [2.813, 1.052, 8.789], [0.287, 3.922, 12.708], [2.253, 2.245, 9.757], [1.048, 2.037, 10.846], [3.987, 5.754, 11.296], [6.644, 7.229, 12.076], [8.029, 9.513, 7.268], [7.666, 9.138, 17.371], [9.512, 1.958, 24.428], [4.264, 9.791, 23.327], [0.765, 8.352, 24.851], [6.013, 1.956, 24.428], [0.795, 3.836, 19.038], [9.512, 7.207, 24.427], [4.491, 9.905, 21.18], [2.514, 8.674, 23.034], [7.762, 9.794, 23.33], [2.513, 7.204, 24.424], [4.823, 2.15, 20.406], [0.76, 5.911, 24.793], [0.763, 4.54, 23.325], [9.518, 6.274, 20.692], [7.758, 5.914, 24.8], [0.718, 8.989, 19.6], [9.599, 7.626, 19.076], [7.764, 3.106, 24.854], [9.53, 10.17, 19.151], [6.013, 3.426, 23.038], [6.0, 9.968, 19.029], [7.764, 8.355, 24.854], [4.262, 8.352, 24.853], [7.761, 4.544, 23.328], [4.285, 7.292, 20.548], [7.944, 8.798, 19.354], [5.987, 0.701, 20.786], [7.805, 9.982, 21.1], [2.513, 3.424, 23.033], [4.261, 3.103, 24.852], [4.005, 9.014, 19.418], [7.758, 0.664, 24.802], [9.501, 0.705, 22.843], [9.215, 5.058, 19.038], [2.263, 2.621, 18.981], [0.765, 3.102, 24.852], [2.508, 0.7, 22.842], [2.538, 6.21, 20.74], [6.217, 7.26, 18.694], [4.207, 4.808, 21.156], [4.087, 3.485, 19.258], [0.761, 4.834, 20.912], [7.829, 4.831, 21.238], [9.419, 0.901, 16.235], [0.763, 9.79, 23.326], [9.512, 8.678, 23.039], [6.008, 0.703, 22.842], [0.76, 0.661, 24.795], [4.263, 4.541, 23.325], [2.509, 5.95, 22.841], [4.845, 2.868, 17.534], [2.698, 5.083, 19.075], [6.013, 7.204, 24.427], [6.007, 5.953, 22.841], [5.98, 6.044, 20.701], [0.495, 10.092, 21.224], [2.366, 9.985, 19.253], [4.263, 0.661, 24.798], [6.031, 7.797, 16.073], [6.014, 8.677, 23.039], [2.645, 4.249, 15.441], [9.5, 5.954, 22.842], [7.88, 3.522, 19.655], [9.433, 0.875, 20.78], [9.512, 3.428, 23.039], [2.513, 1.955, 24.425], [9.434, 5.473, 16.839], [4.262, 5.91, 24.797], [2.328, 7.517, 18.75], [7.634, 2.014, 20.925], [0.837, 7.4, 20.927], [9.902, 2.607, 19.891], [0.783, 9.577, 15.655], [4.371, 9.082, 17.41], [5.962, 6.52, 17.161], [4.497, 2.276, 14.976], [2.863, 2.819, 13.014], [10.147, 0.728, 13.547], [0.677, 7.859, 14.974], [9.873, 7.27, 15.849], [8.532, 2.307, 16.8], [0.586, 8.747, 13.285], [6.093, 4.57, 19.322], [1.586, 1.711, 15.374], [2.045, 7.201, 15.967], [2.855, 2.814, 14.778], [7.682, 7.297, 20.766], [7.278, 2.788, 15.637], [6.007, 9.492, 17.076], [9.636, 4.698, 15.009], [0.899, 5.43, 17.496], [2.501, 6.308, 17.4], [4.28, 5.942, 17.144], [5.719, 2.212, 16.24], [7.382, 5.583, 16.848], [10.343, 5.473, 10.502], [7.535, 2.095, 18.193], [0.253, 0.6, 15.199]]}, "run_times": ["melt and quench of 2 cells with the learned potential PET-MAD, 64 runs (171 atoms): 2,425 to 5,981 s each on 4 vCPUs (AMD EPYC, Intel Xeon).", "r²SCAN relaxation, 128 runs (171 atoms): 120 to 1,253 s each on 16 vCPUs (AMD EPYC, Intel Xeon).", "HSE06 single point, 4 runs (171 atoms): 640 to 1,909 s each on 16 vCPUs (AMD EPYC, Intel Xeon)."]}